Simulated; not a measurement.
{"formula": "Ag2ReCl6", "space_group": "R-3", "property": "infrared spectrum", "method": {"name": "r²SCAN+rVV10, from the harmonic vibrations at Γ and the Born charges, with those charges from Berry phases, and with the electronic permittivity in HSE06", "program": "dft", "known_error": "In our tests of r²SCAN on 200 measured infrared and Raman lines of 41 crystals, half of the frequencies were within 1.6% and nine in ten within 7%, soft ones worst, but no intensity was compared with a measurement; none of those tests was on a magnet."}, "notes": ["By symmetry, the optical modes are 4Ag + 4Eg, seen in Raman spectra alone; and 4Au + 4Eu, seen in infrared spectra alone.", "Only a few kinds of bond are examined in naming a mode's motion, so it may also stretch others.", "The magnetic order has less symmetry than the atoms, and the modes are averaged over its domains, so any splitting that it causes is left out.", "The lines are at their harmonic, transverse frequencies. Stability away from Γ wasn't calculated. Intensities are areas, averaged over directions and for a mole of the formula as it's written. A relative one has the largest as 100, and is null where symmetry forbids the line. Brackets give the direction of the field that is absorbed. Only the main shares of the kinetic energy are given.", "The values leave out spin–orbit coupling.", "The remaining notes are on the crystal's structure and ground state.", "Without a U, the gap in r²SCAN+rVV10 of a compound with moments on an open d shell can be several times too narrow.", "With spin–orbit coupling a gap in r²SCAN+rVV10 is usually too narrow, so it needn't be nearer the real one than the gap without.", "The magnetic orders were compared without spin–orbit coupling, which is strong on Re, and can change which is lowest.", "r²SCAN+rVV10 can choose the wrong magnetic order, or give one to a crystal that really has none."], "caution": "Some of these results are doubtful; see the notes after them.", "values": {"infrared_active_lines": 8, "strongest_line_cm-1": 304, "its_intensity_km_per_mol": 547, "total_intensity_km_per_mol": 1203, "highest_polar_longitudinal_frequency_cm-1": 333, "lines": [{"frequency_cm-1": 18, "symmetry": "Ag", "relative_intensity": null, "raman_active": true, "kinetic_energy": "Ag 100%"}, {"frequency_cm-1": 20, "symmetry": "Au (∥ c)", "relative_intensity": 12, "raman_active": false, "kinetic_energy": "Ag 64%, Cl 24%"}, {"frequency_cm-1": 46, "symmetry": "Eg", "relative_intensity": null, "raman_active": true, "kinetic_energy": "Cl 58%, Ag 42%"}, {"frequency_cm-1": 79, "symmetry": "Eu (⊥ c)", "relative_intensity": 7, "raman_active": false, "kinetic_energy": "Ag 46%, Cl 35%, Re 19%"}, {"frequency_cm-1": 89, "symmetry": "Eg", "relative_intensity": null, "raman_active": true, "kinetic_energy": "Cl 51%, Ag 49%"}, {"frequency_cm-1": 126, "symmetry": "Eu (⊥ c)", "relative_intensity": 0, "raman_active": false, "kinetic_energy": "Cl 74%, Re 17%"}, {"frequency_cm-1": 147, "symmetry": "Au (∥ c)", "relative_intensity": 9, "raman_active": false, "kinetic_energy": "Cl 68%, Re 32%"}, {"frequency_cm-1": 155, "symmetry": "Ag", "relative_intensity": null, "raman_active": true, "kinetic_energy": "Cl 100%"}, {"frequency_cm-1": 173, "symmetry": "Ag", "relative_intensity": null, "raman_active": true, "kinetic_energy": "Cl 100%"}, {"frequency_cm-1": 203, "symmetry": "Au (∥ c)", "relative_intensity": 1, "raman_active": false, "kinetic_energy": "Cl 95%"}, {"frequency_cm-1": 207, "symmetry": "Eu (⊥ c)", "relative_intensity": 39, "raman_active": false, "kinetic_energy": "Cl 75%, Re 16%"}, {"frequency_cm-1": 213, "symmetry": "Eg", "relative_intensity": null, "raman_active": true, "kinetic_energy": "Cl 91%"}, {"frequency_cm-1": 299, "symmetry": "Eg", "relative_intensity": null, "raman_active": true, "kinetic_energy": "Cl 100%", "motion": "stretches Re–Cl"}, {"frequency_cm-1": 303, "symmetry": "Au (∥ c)", "relative_intensity": 51, "raman_active": false, "kinetic_energy": "Cl 79%, Re 21%", "motion": "stretches Re–Cl"}, {"frequency_cm-1": 304, "symmetry": "Eu (⊥ c)", "relative_intensity": 100, "raman_active": false, "kinetic_energy": "Cl 82%, Re 18%", "motion": "stretches Re–Cl"}, {"frequency_cm-1": 350, "symmetry": "Ag", "relative_intensity": null, "raman_active": true, "kinetic_energy": "Cl 100%", "motion": "stretches Re–Cl"}]}, "structure": {"cell": {"a": 6.497, "c": 16.615}, "sites": [["Ag", "6c", 0, 0, 0.2372], ["Re", "3a", 0, 0, 0], ["Cl", "18f", 0.0142, 0.399, 0.7485]], "relaxed_in": "r²SCAN+rVV10", "starting_structure": "a measured one from the Crystallography Open Database"}, "ground_state": {"method": "r²SCAN+rVV10", "program": "dft", "energy_above_hull_meV_per_atom": 0, "magnetic_order": "antiferromagnetic"}, "notes_on_the_results": {"notes": ["Those differ slightly, which adds to the error of any difference between the runs, and can by itself fail a check.", "The field's k-mesh was a little too coarse. So HSE06's response is corrected by half of the change that PBEsol+U shows from that mesh to a converged one, since HSE06's electronic permittivity changed by about that share in our tests. Uncorrected, the mean electronic permittivity is 4.08. In our tests HSE06's electronic permittivity was 5% below the measured one in MnO, and 7 to 25% below PBEsol+U's in four oxides.", "The Born charges, as means over directions and each element's atoms, are 1.31 for Ag, 4.00 for Re and −1.10 for Cl. A line's dipole needn't follow from the mean Born charges, since their principal values run from −2.10 to −0.56 for Cl.", "The polar mode at 20 cm⁻¹ is so soft that a small error in the forces would move it far.", "The lowest vibration at Γ, at 18 cm⁻¹, is too near zero to tell whether the crystal would distort.", "The remaining notes are on the crystal's structure and ground state.", "The crystal's relaxation moved far from the starting structure.", "In its magnetic order, a distortion strains the crystal by up to 0.4% and shifts atoms by up to 0.02 Å, which is averaged out in the structure that is given."]}, "run_times": {"this_property": ["r²SCAN+rVV10 finite-difference Γ-point phonons with their ground state (18 atoms, 36 k-points, spin-polarised): 4.7 min on 16 vCPUs (AMD EPYC).", "r²SCAN+rVV10 single point with Berry-phase polarisation, 28 runs (18 atoms, 100 k-points, spin-polarised): 17 to 44 s each on 16 vCPUs (AMD EPYC), summing to 17 min.", "HSE06 single point (18 atoms, 12 k-points, spin-polarised): 32 s on 16 vCPUs (AMD EPYC).", "HSE06 DFPT permittivity and Born charges with their ground state (18 atoms, 12 k-points, spin-polarised): 19 min on 32 vCPUs (AMD EPYC).", "PBEsol+U single point (18 atoms, 24 k-points, spin-polarised): 19 s on 4 vCPUs (AMD EPYC).", "PBEsol+U single point (18 atoms, 96 k-points, spin-polarised): 16 s on 16 vCPUs (AMD EPYC).", "PBEsol+U single point with band energies, 3 runs (18 atoms, 96 k-points, spin-polarised): from 16 s (bands at 15 k-points) to 34 s (bands at 114 k-points) on 16 vCPUs (AMD EPYC), summing to 76 s.", "PBEsol+U DFPT permittivity and Born charges with their ground state (18 atoms, 12 k-points, spin-polarised): 75 s on 16 vCPUs (AMD EPYC).", "PBEsol+U DFPT permittivity and Born charges with their ground state (18 atoms, 36 k-points, further k-points of its own for the field's response, spin-polarised): 65 s on 16 vCPUs (AMD EPYC).", "Together these used 17 vCPU-hours."]}}